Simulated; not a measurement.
{"formula": "WMoSe4", "space_group": "P-6m2", "property": "point defect", "of": {"defect": "Ni on W's site"}, "method": {"name": "r²SCAN+rVV10 supercell at one k-point, searched from several starting structures in PBEsol, corrected for its size, and set against HSE06's band edges", "program": "VASP 6.6.1, with our DFT code for the band edges and the permittivity, and pydefect 0.10.1 for the correction", "known_error": "Twenty-nine levels of Ti to Cu, nearly all in tetrahedral semiconductors, were 0.2 eV from measured ones on average, but both in gaps of over 3.5 eV were 0.8 too high; formation energies were 0.5 eV off for Schottky and Frenkel pairs, nearly all in halides, and a like calculation of neutral oxygen vacancies was 0.8 eV off."}, "notes": ["Charges from +2 to −4 were calculated, in a supercell of 54 atoms whose images lie 9.9 Å apart. There, at one mean-value k-point, away from Γ, VASP relaxed 35 defect structures with PBEsol, and then, with r²SCAN+rVV10, the best at each charge that the defect held. A relaxation stops, often at its first step in the second functional, once it is predicted to gain under 4 meV more in the first or 8 meV in the second, and that gain is counted. One that runs out of steps may have up to 50 meV left. The size correction (after Kumagai and Oba) uses a static permittivity of 6.6 to 15.5 by axis.", "Only the nearest neighbours are listed, so longer bonds may be left out."], "caution": "Some of these results are doubtful; see the notes after them.", "values": {"host_band_gap_eV": 1.42, "stable_charges": [1, 0, -1], "further_charges_may_be_stable": true, "transition_levels": [{"charges": "+1/0", "above_valence_band_eV": 0.21, "below_conduction_band_eV": 1.21}, {"charges": "0/-1", "above_valence_band_eV": 0.73, "below_conduction_band_eV": 0.69}], "formation_energy_with_fermi_level_at_valence_band_top_eV": {"+2": 2.53, "+1": 2.21, "0": 2.41, "-1": 3.14}, "formation_energy_with_fermi_level_in_mid_gap_eV": 2.41, "growth_for_these_energies": {"favours_the_defect": "most", "chemical_potentials_from_elements_at_0_K_eV": {"Ni": -0.57, "W": -1.38}, "in_equilibrium_with": ["solid MoSe₂ from the Materials Project", "solid NiSe₂ from the Materials Project"]}, "unpaired_electrons": {"+1": 1, "0": 0, "-1": 1}, "capture_of_a_carrier": {"charge_before": -1, "captures": "hole", "zero_phonon_line_eV": 0.73, "relaxation_energy_eV": 0.05, "mean_phonon_energy_meV": null, "huang_rhys_factor": null, "classical_barrier_to_nonradiative_capture_eV": null, "emission_peak_if_radiative_eV": 0.68, "emission_width_at_300_K_eV": 0.12}}, "structure": {"cell": {"a": 3.302, "c": 13.122}, "sites": [["W", "1a", 0, 0, 0], ["Mo", "1d", "1/3", "2/3", 0.5], ["Se", "2g", 0, 0, 0.3736], ["Se", "2h", "1/3", "2/3", 0.1269]], "relaxed_in": "r²SCAN+rVV10", "starting_structure": "a calculated one from the Alexandria database"}, "ground_state": {"method": "r²SCAN+rVV10", "program": "our DFT code", "energy_above_hull_meV_per_atom": 1, "magnetic_order": "none"}, "notes_on_the_results": {"notes": ["Aligned by the mean electrostatic potential, HSE06's valence-band top lies 0.20 eV below r²SCAN+rVV10's, and its conduction-band bottom 0.20 eV above r²SCAN+rVV10's, whose gap is 1.02 eV with the supercell's settings. These values leave out spin–orbit coupling, which narrows the ground state's gap by 0.06 eV. Unless it is said below, a deep level stays put while those edges move, so its depth changes by that edge's shift.", "It isn't clear whether one of its orbitals shifts with a band edge from r²SCAN to HSE06, which leaves its level (−1/−2) unsettled.", "At a charge of −2, it has 4 Se at 2.30 to 2.33 Å, where W had 6 Se at 2.53 Å (of which 2 Se are now 2.85 to 3.17 Å away), and lies 0.7 Å off the site. At a charge of −1, with one unpaired electron and 75% of the atoms' spin on four W, it has 5 Se at 2.30 to 2.51 Å, where W had 6 Se at 2.53 Å (of which 1 Se is now 3.38 Å away), and lies 0.7 Å off the site. At a charge of 0, it has 5 Se at 2.30 to 2.52 Å, where W had 6 Se at 2.53 Å (of which 1 Se is now 3.39 Å away), and lies 0.6 Å off the site. At a charge of +1, with one unpaired electron and 68% of the atoms' spin on two W, it has 5 Se at 2.32 to 2.52 Å, where W had 6 Se at 2.53 Å (of which 1 Se is now 3.37 Å away), and lies 0.6 Å off the site.", "At a charge of +2 it or the atoms near it can rearrange, but the best such structure that was found misses being stable by 0.33 eV where it comes nearest: it has 6 Se at 2.41 to 2.46 Å, where W had 6 Se at 2.53 Å.", "These energies put the crystal 1 meV per atom above its competing phases of other formulas, which is within the functional's error, so it is taken as level with them, which narrows the chemical potentials' range or fixes them.", "At a charge of −1 the defect can capture a hole from the valence-band top, which frees 0.73 eV. The atoms then move, by 1.1 amu^½ Å in mass-weighted distance, and give 0.05 eV to phonons, so the emission peaks at 0.68 eV. They relax too little within the cell for the phonons' energy to be told from noise, but by a classical estimate the band is 0.12 eV wide at half its height at 300 K. As it came, that energy is 18 meV, for a Huang–Rhys factor of 2.7, which is only for information. The two states' parabolas cross 2.4 eV up, which is the classical barrier to capture without light. Any error in HSE06's gap passes into these energies. This isn't the light of a transition within Ni's own d or f shells, which wasn't calculated. With so little relaxation the barrier can't be told from noise either. In our tests in GaN, this method's emission peaks were 0.15 to 0.9 eV too low.", "Where Ni has a partly filled d or f shell, its levels are less sure, since r²SCAN misplaces such a shell. Not every starting structure settled in the search for a distortion that traps a hole at a charge of −2, so a lower state at a charge of −1 may have been missed.", "The energy at a charge of −2 turns on whether one of its orbitals shifts with a band edge from r²SCAN to HSE06, so neither that nor its levels are settled. Whether a charge more negative than −1 is stable isn't known, since that turns on an energy that this method can't give.", "These numbers aren't settled, and are only for information. With the Fermi level at the valence-band top, the formation energy came out at 4.39 eV at a charge of −2, 6.20 eV at −3 and 7.93 eV at −4. Counted from the valence-band top, the runs put the level (−1/−2) at 1.25 eV.", "The remaining notes are on the crystal's structure and ground state.", "At its size, the gap in r²SCAN+rVV10 is typically 20 to 40% too narrow, by our tests, and can be under half the real one."]}, "run_times": {"this_property": ["Our DFT code, r²SCAN single point, 2 runs (6 atoms): 7 s (98 k-points) and 10 s (363 k-points) on 4 vCPUs (AMD EPYC).", "Our DFT code, r²SCAN single point with band energies, 3 runs (6 atoms): from 7 s (98 k-points, bands at 70 k-points) to 16 s (98 k-points, bands at 18 k-points) on 4 vCPUs, summing to 30 s.", "Our DFT code, HSE06 single point with band energies (6 atoms, 128 k-points, bands at 2 k-points): 35 s on 16 vCPUs (AMD EPYC).", "Our DFT code, r²SCAN DFPT Γ-point phonons, permittivity and Born charges with their ground state (6 atoms, 300 k-points, further k-points of its own for the field's response): 34 s on 16 vCPUs (AMD EPYC).", "pydefect, finite-size charge corrections, 43 runs: 2 to 4 s each on 4 vCPUs (AMD EPYC), summing to 2.0 min.", "Its runs, timed or not, include those on the perfect crystal, and any on an element, but not those behind its hull of competing phases."]}}